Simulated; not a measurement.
{"series": "Loss of NH2 from Ga(NH2)2Z as a radical, in the gas", "what_changes": "the ligand Z, which stays", "about": "These values are gathered from the members' own records, and the series may have further members that aren't given here. A pair of members is compared in the methods that have both. The methods disagree on it if two put it in opposite orders, each by more than any stated margin, and it's otherwise too close to tell if one is within that margin. Signs are counted likewise. A percentage is null where the mean size is within the margin. Agreement between methods doesn't show that they're right.", "quantities": [{"quantity": "the reaction's enthalpy at 298 K, in kJ/mol", "methods_and_checks": ["Single points, in Gaussian bases, on PBE0-D3(BJ) structures, with shared vibrational and spin–orbit terms. CCSD(T) is in a triple-zeta basis, with MP2's correction to quadruple zeta. A member may never have been made. The check that follows covers only the members that are marked as within it. On 36 measured main-group bond enthalpies (nearly all to H, halogens or alkyls, and none of them to Ga or In), ωB97M-V is off by a mean of 10 kJ/mol (3.1%), and passes the marks that were set beforehand."], "members": [{"member": "GaMe(NH2)2 (Z = Me)", "note": "In PBE0-D3(BJ), GaMe(NH2)2 keeps 1 stray imaginary mode, of up to 85i cm⁻¹, which pushing the atoms that way didn't remove.", "ωB97M-V": 379.6, "PBE0-D3(BJ)": 367.2, "r²SCAN-D4": 357.5, "ωB97M(2)": 384.9, "CCSD(T)": 383.6}, {"member": "GaCl(NH2)2 (Z = Cl)", "ωB97M-V": 368.6, "PBE0-D3(BJ)": 356.7, "r²SCAN-D4": 346.4, "ωB97M(2)": 375.1, "CCSD(T)": 374.5}, {"member": "Ga(NH2)3 (Z = NH2, amido)", "ωB97M-V": 374.0, "PBE0-D3(BJ)": 361.3, "r²SCAN-D4": 349.3, "ωB97M(2)": 379.3, "CCSD(T)": 378.9}, {"member": "Ga(NH2)2(NMe2) (Z = NMe2, dimethylamido)", "ωB97M-V": 374.1, "PBE0-D3(BJ)": 360.3, "r²SCAN-D4": 347.9, "ωB97M(2)": 378.1, "CCSD(T)": 377.4}], "agreement": {"margin": 4.0, "all methods": {"on_each_member's_sign": {"agree": 4, "disagree": 0}, "on_each_pair's_order": {"agree": 3, "disagree": 0, "too_close_to_tell": 3}}, "PBE0-D3(BJ) against ωB97M-V": {"on_each_member's_sign": {"agree": 4, "disagree": 0}, "on_each_pair's_order": {"agree": 4, "disagree": 0, "too_close_to_tell": 2}, "mean_difference": -12.7, "mean_absolute_difference_as_percent_of_the_mean_size": 3.4, "mean_absolute_difference_in_changes_between_members_as_percent_of_their_mean_size": 18.1}, "r²SCAN-D4 against ωB97M-V": {"on_each_member's_sign": {"agree": 4, "disagree": 0}, "on_each_pair's_order": {"agree": 3, "disagree": 0, "too_close_to_tell": 3}, "mean_difference": -23.8, "mean_absolute_difference_as_percent_of_the_mean_size": 6.4, "mean_absolute_difference_in_changes_between_members_as_percent_of_their_mean_size": 44.7}, "ωB97M(2) against ωB97M-V": {"on_each_member's_sign": {"agree": 4, "disagree": 0}, "on_each_pair's_order": {"agree": 4, "disagree": 0, "too_close_to_tell": 2}, "mean_difference": 5.27, "mean_absolute_difference_as_percent_of_the_mean_size": 1.4, "mean_absolute_difference_in_changes_between_members_as_percent_of_their_mean_size": 22.7}, "CCSD(T) against ωB97M-V": {"on_each_member's_sign": {"agree": 4, "disagree": 0}, "on_each_pair's_order": {"agree": 4, "disagree": 0, "too_close_to_tell": 2}, "mean_difference": 4.52, "mean_absolute_difference_as_percent_of_the_mean_size": 1.2, "mean_absolute_difference_in_changes_between_members_as_percent_of_their_mean_size": 26.3}}}, {"quantity": "the length of the bond that breaks, in Å", "methods_and_checks": ["Relaxed in PBE0-D3(BJ), in the DFT code. On 33 measured gas-phase bond lengths, PBE0-D3(BJ) is off by a mean of 0.009 Å (0.5%), and passes the marks that were set beforehand."], "members": [{"member": "GaMe(NH2)2 (Z = Me)", "PBE0-D3(BJ)": 1.812}, {"member": "GaCl(NH2)2 (Z = Cl)", "PBE0-D3(BJ)": 1.798}, {"member": "Ga(NH2)3 (Z = NH2, amido)", "PBE0-D3(BJ)": 1.816}, {"member": "Ga(NH2)2(NMe2) (Z = NMe2, dimethylamido)", "PBE0-D3(BJ)": 1.818}]}]}